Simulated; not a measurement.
{"series": "Scattering at the faces of Pt2Si (space group I4/mmm), flat and bare", "what_changes": "the face", "about": "These values are gathered from the members' own records, and the series may have further members that aren't given here. A pair of members is compared in the methods that have both. The methods disagree on it if two put it in opposite orders, each by more than any stated margin, and it's otherwise too close to tell if one is within that margin. Signs are counted likewise. A percentage is null where the mean size is within the margin. Agreement between methods doesn't show that they're right.", "quantities": [{"quantity": "drift_lost", "methods_and_checks": ["Plane-wave PAW DFT in the DFT code gave the probabilities with which the face reflects each Bloch state at the Fermi level of a half-infinite crystal into each other one. Boltzmann's equation then gave what that costs a current along the face, with the crystal's own band velocities and one mean free path for all states. Nothing is fitted. Each face is flat, and was relaxed in r²SCAN in its smallest repeat. All methods share those structures. Faces and their endings were chosen by their geometry, and not by their energies. drift_lost is 0 for a face that keeps every electron's velocity along it, and 1 for a diffuse one, and it passes 1 where electrons are turned back. One minus it is the specularity that gives a thick film the same resistivity under Fuchs' boundary condition on this crystal's own Fermi surface. That isn't the one that the free-electron formula would fit, nor the share that keeps its wavevector. The added resistivity times the thickness is for one such face on a film that is much thicker than the mean free path, and doesn't depend on that path. Both are means over the current's directions in the face, unless one is named. A point defect's cross-section is the rise in drift_lost over the flat bare face's, times the area for each defect. The atoms are frozen. Left out are roughness on scales beyond the cell, any conduction by surface states or by a covering layer itself, collisions while an electron lingers at the face, and a thin film's own quantised bands. This method missed its lab check. The main method differed from 14 measured rises in resistivity of thin single-crystal films, of 6 elemental metals, by a factor of 1.8 on average (all too low), with a guessed roughness or cover and the other face diffuse. In the one magnet it was over fourfold too low. It differed from 12 measured effects of covering or roughening a face by a factor of 2.0 on average, and on differences between one metal's covers did hardly better than predicting none. Nearly all of those measurements are from one laboratory. No compound has a firm check. Earlier calculations of scattering at faces missed too. For adsorbates in eight small cells, a cutoff of 570 eV, a thicker slab and a denser self-consistent mesh each moved drift_lost by at most 1.5%, four times the summed k-points by at most 3% (but one bare face's by 7%), and a deeper and finer relaxation by at most 6%. Cells 1.5 times as wide moved it by at most 3% for four rough faces and by +13% for an oxidised one, and raised four lone adsorbates' cross-sections by 0 to 23%. A smearing of 0.2 eV can itself change a face's reflections. Quantum wave packets, in tight-binding models fitted to DFT, were run on wide unrelaxed films 4 to 10 nm thick, with a lifetime of 15 fs. Their rise over the bulk's resistivity was the following multiple of this model's for the same finite film: 1.07 to 1.4 for rough Cu(111) and Cu(100), 1.4 to 1.6 for rough Rh(111), 1.6 to 2.4 for rough Mo(100), 0.8 to 0.9 for flat Cu(111), 1.2 to 1.3 for flat Rh(111), and 1.6 to 1.9 for flat Mo(100). On flat Cu(100) they gave a rise of 2 to 4%, where this model gives under 0.5%."], "members": [{"member": "Pt2Si(101), ending in Pt that lies 0.82 Å above the next layer, of Si", "r²SCAN": 0.729, "PBEsol": 0.724, "LAK": 0.727, "PBEsol+SOC": 0.738}, {"member": "Pt2Si(112)", "r²SCAN": 0.762, "PBEsol": 0.75, "LAK": 0.777, "PBEsol+SOC": 0.79}], "agreement": {"margin": 0.02, "all methods": {"on_each_member's_sign": {"agree": 2, "disagree": 0}, "on_each_pair's_order": {"agree": 1, "disagree": 0}}, "PBEsol against r²SCAN": {"on_each_member's_sign": {"agree": 2, "disagree": 0}, "on_each_pair's_order": {"agree": 1, "disagree": 0}, "mean_difference": -0.0085, "mean_absolute_difference_as_percent_of_the_mean_size": 1.1, "mean_absolute_difference_in_changes_between_members_as_percent_of_their_mean_size": 21.2}, "LAK against r²SCAN": {"on_each_member's_sign": {"agree": 2, "disagree": 0}, "on_each_pair's_order": {"agree": 1, "disagree": 0}, "mean_difference": 0.0065, "mean_absolute_difference_as_percent_of_the_mean_size": 1.1, "mean_absolute_difference_in_changes_between_members_as_percent_of_their_mean_size": 51.5}, "PBEsol+SOC against r²SCAN": {"on_each_member's_sign": {"agree": 2, "disagree": 0}, "on_each_pair's_order": {"agree": 1, "disagree": 0}, "mean_difference": 0.0185, "mean_absolute_difference_as_percent_of_the_mean_size": 2.5, "mean_absolute_difference_in_changes_between_members_as_percent_of_their_mean_size": 57.6}}}, {"quantity": "one face's added resistivity times the film's thickness, in µΩ cm nm", "methods_and_checks": ["Plane-wave PAW DFT in the DFT code gave the probabilities with which the face reflects each Bloch state at the Fermi level of a half-infinite crystal into each other one. Boltzmann's equation then gave what that costs a current along the face, with the crystal's own band velocities and one mean free path for all states. Nothing is fitted. Each face is flat, and was relaxed in r²SCAN in its smallest repeat. All methods share those structures. Faces and their endings were chosen by their geometry, and not by their energies. drift_lost is 0 for a face that keeps every electron's velocity along it, and 1 for a diffuse one, and it passes 1 where electrons are turned back. One minus it is the specularity that gives a thick film the same resistivity under Fuchs' boundary condition on this crystal's own Fermi surface. That isn't the one that the free-electron formula would fit, nor the share that keeps its wavevector. The added resistivity times the thickness is for one such face on a film that is much thicker than the mean free path, and doesn't depend on that path. Both are means over the current's directions in the face, unless one is named. A point defect's cross-section is the rise in drift_lost over the flat bare face's, times the area for each defect. The atoms are frozen. Left out are roughness on scales beyond the cell, any conduction by surface states or by a covering layer itself, collisions while an electron lingers at the face, and a thin film's own quantised bands. This method missed its lab check. The main method differed from 14 measured rises in resistivity of thin single-crystal films, of 6 elemental metals, by a factor of 1.8 on average (all too low), with a guessed roughness or cover and the other face diffuse. In the one magnet it was over fourfold too low. It differed from 12 measured effects of covering or roughening a face by a factor of 2.0 on average, and on differences between one metal's covers did hardly better than predicting none. Nearly all of those measurements are from one laboratory. No compound has a firm check. Earlier calculations of scattering at faces missed too. For adsorbates in eight small cells, a cutoff of 570 eV, a thicker slab and a denser self-consistent mesh each moved drift_lost by at most 1.5%, four times the summed k-points by at most 3% (but one bare face's by 7%), and a deeper and finer relaxation by at most 6%. Cells 1.5 times as wide moved it by at most 3% for four rough faces and by +13% for an oxidised one, and raised four lone adsorbates' cross-sections by 0 to 23%. A smearing of 0.2 eV can itself change a face's reflections. Quantum wave packets, in tight-binding models fitted to DFT, were run on wide unrelaxed films 4 to 10 nm thick, with a lifetime of 15 fs. Their rise over the bulk's resistivity was the following multiple of this model's for the same finite film: 1.07 to 1.4 for rough Cu(111) and Cu(100), 1.4 to 1.6 for rough Rh(111), 1.6 to 2.4 for rough Mo(100), 0.8 to 0.9 for flat Cu(111), 1.2 to 1.3 for flat Rh(111), and 1.6 to 1.9 for flat Mo(100). On flat Cu(100) they gave a rise of 2 to 4%, where this model gives under 0.5%."], "members": [{"member": "Pt2Si(101), ending in Pt that lies 0.82 Å above the next layer, of Si", "r²SCAN": 18.81, "PBEsol": 18.84, "LAK": 18.84, "PBEsol+SOC": 20.13}, {"member": "Pt2Si(112)", "r²SCAN": 22.87, "PBEsol": 22.64, "LAK": 23.28, "PBEsol+SOC": 24.61}], "agreement": {"margin": 0.3, "all methods": {"on_each_member's_sign": {"agree": 2, "disagree": 0}, "on_each_pair's_order": {"agree": 1, "disagree": 0}}, "PBEsol against r²SCAN": {"on_each_member's_sign": {"agree": 2, "disagree": 0}, "on_each_pair's_order": {"agree": 1, "disagree": 0}, "mean_difference": -0.1, "mean_absolute_difference_as_percent_of_the_mean_size": 0.6, "mean_absolute_difference_in_changes_between_members_as_percent_of_their_mean_size": 6.4}, "LAK against r²SCAN": {"on_each_member's_sign": {"agree": 2, "disagree": 0}, "on_each_pair's_order": {"agree": 1, "disagree": 0}, "mean_difference": 0.22, "mean_absolute_difference_as_percent_of_the_mean_size": 1.1, "mean_absolute_difference_in_changes_between_members_as_percent_of_their_mean_size": 9.4}, "PBEsol+SOC against r²SCAN": {"on_each_member's_sign": {"agree": 2, "disagree": 0}, "on_each_pair's_order": {"agree": 1, "disagree": 0}, "mean_difference": 1.53, "mean_absolute_difference_as_percent_of_the_mean_size": 7.3, "mean_absolute_difference_in_changes_between_members_as_percent_of_their_mean_size": 10.3}}}]}